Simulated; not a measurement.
{"formula": "In(SeO3)F", "space_group": "P-1", "property": "phonon spectrum", "method": {"name": "harmonic phonons by finite displacements in r²SCAN", "program": "The DFT code for the forces and phonopy 4.13 for the interpolation, with our own scripts for the force constants and sums", "known_error": "In our tests of r²SCAN on insulators without moments, the highest optical frequency at Γ, without any longitudinal shift, was typically 1.3% from the measured one (91 crystals) and the entropy at 298 K 1.2% (62), with nine in ten within about 6 and 4%, but one soft polar mode was 30% too low."}, "notes": ["The force constants are from frozen waves at 8 distinct wavevectors, on a superlattice that is at least 8 Å across.", "The LO–TO splitting is from Born charges and ε∞ found by perturbation theory with r²SCAN.", "The optical frequencies at Γ are without the shift of the longitudinal modes.", "On a superlattice under 10 Å across the displacements may be off by 5% or more, since it has few of the long waves on which they rest.", "The sums over the modes are given whether or not the crystal survives to each temperature, and leave out anharmonicity and thermal expansion.", "An instability between the calculated wavevectors could be missed, as could a weak one to a uniform strain.", "The Debye temperature is that of a Debye spectrum with the same mean frequency, and can lie far from the usual one, which rests on the sound waves.", "The dispersion's lines are in the reciprocal axes of the conventional cell, and run from Γ up to the wave that doubles the primitive cell. A point with * is interpolated, which is least sure for the lowest branches, and can make a real mode imaginary. At ζ = 0 the longitudinal modes have their shift for that direction. On a superlattice under 10 Å across, a low mode with * can be off by half or more, as one was in our test of HfVGe.", "Wavevectors q are in the reciprocal axes of the conventional cell.", "The remaining notes are on the crystal's structure and ground state.", "The gap in r²SCAN is typically 20 to 30% too narrow, by our tests."], "structure": {"cell": {"a": 4.195, "b": 6.478, "c": 6.551, "alpha": 100.99, "beta": 100.52, "gamma": 90.28}, "sites": [["In", "2i", 0.0713, 0.1767, 0.2428], ["Se", "2i", 0.2013, 0.3326, 0.7885], ["O", "2i", 0.0172, 0.8438, 0.108], ["O", "2i", 0.1057, 0.5113, 0.2806], ["O", "2i", 0.2349, 0.1703, 0.5622], ["F", "2i", 0.4359, 0.8059, 0.7904]], "relaxed_in": "r²SCAN", "starting_structure": "a calculated one from the Open Quantum Materials Database"}, "values": {"has_imaginary_modes": false, "highest_frequency_cm-1": 908, "optical_frequencies_at_gamma_cm-1": [68, 71, 99, 101, 111, 122, 135, 138, 152, 152, 170, 172, 188, 214, 232, 272, 283, 310, 334, 383, 393, 456, 461, 481, 491, 495, 495, 602, 695, 763, 797, 856, 875], "highest_longitudinal_frequency_at_gamma_cm-1": 907, "frequencies_at_zone_boundary_cm-1": {"q = (0, 0, 1/2)": [37, 46, 56, 82, 83, 101, 113, 119, 125, 131, 136, 144, 162, 171, 193, 200, 205, 249, 264, 286, 303, 312, 394, 396, 458, 463, 484, 489, 500, 520, 634, 698, 765, 801, 875, 904], "q = (0, 1/2, 1/2)": [46, 57, 68, 85, 104, 105, 122, 124, 131, 135, 142, 149, 164, 174, 193, 209, 214, 226, 268, 269, 281, 313, 396, 406, 466, 468, 482, 483, 491, 517, 597, 740, 757, 811, 883, 883], "q = (0, 1/2, 0)": [48, 50, 50, 65, 83, 100, 109, 122, 123, 142, 143, 159, 171, 171, 188, 206, 217, 230, 254, 265, 310, 323, 389, 398, 464, 468, 482, 482, 497, 507, 654, 705, 758, 840, 870, 876], "q = (1/2, 0, 0)": [50, 58, 80, 92, 97, 102, 115, 119, 125, 144, 147, 150, 164, 180, 220, 222, 236, 244, 270, 281, 316, 334, 382, 387, 430, 459, 491, 494, 507, 512, 600, 687, 764, 812, 862, 865], "q = (1/2, 0, 1/2)": [56, 61, 88, 92, 100, 107, 111, 125, 129, 142, 150, 159, 175, 195, 200, 223, 235, 251, 261, 285, 305, 315, 382, 384, 444, 447, 470, 487, 507, 531, 612, 689, 763, 812, 865, 875], "q = (1/2, 1/2, 0)": [60, 67, 79, 85, 102, 112, 118, 136, 145, 152, 152, 161, 177, 181, 204, 229, 229, 243, 244, 268, 315, 317, 381, 398, 436, 455, 480, 481, 499, 519, 618, 698, 764, 819, 863, 866], "q = (1/2, 1/2, 1/2)": [62, 63, 77, 93, 115, 125, 131, 133, 152, 156, 157, 159, 178, 188, 190, 206, 230, 250, 260, 263, 296, 307, 384, 393, 440, 453, 479, 481, 494, 528, 582, 726, 763, 807, 859, 880]}, "dispersion_cm-1": {"(ζ, 0, 0)": {"ζ = 0": [0, 0, 0, 68, 71, 101, 105, 111, 129, 136, 138, 152, 155, 170, 174, 187, 214, 232, 272, 283, 317, 334, 384, 393, 456, 481, 485, 495, 495, 539, 610, 695, 763, 817, 858, 875], "ζ = 1/4*": [32, 39, 76, 84, 90, 108, 116, 121, 133, 138, 144, 152, 163, 168, 186, 197, 224, 234, 271, 281, 316, 334, 382, 391, 448, 461, 487, 495, 510, 524, 605, 692, 763, 814, 859, 872], "ζ = 1/2": [50, 58, 80, 92, 97, 102, 115, 119, 125, 144, 147, 150, 164, 180, 220, 222, 236, 244, 270, 281, 316, 334, 382, 387, 430, 459, 491, 494, 507, 512, 600, 687, 764, 812, 862, 865]}, "(0, ζ, 0)": {"ζ = 0": [0, 0, 0, 68, 71, 100, 101, 111, 122, 138, 140, 152, 170, 170, 187, 190, 214, 232, 277, 283, 329, 334, 384, 393, 456, 461, 481, 492, 495, 510, 656, 695, 763, 839, 870, 875], "ζ = 1/4*": [27, 31, 51, 67, 82, 90, 106, 114, 128, 136, 145, 155, 169, 171, 187, 197, 214, 231, 268, 279, 314, 331, 387, 396, 458, 467, 479, 490, 496, 508, 655, 700, 761, 840, 870, 876], "ζ = 1/2": [48, 50, 50, 65, 83, 100, 109, 122, 123, 142, 143, 159, 171, 171, 188, 206, 217, 230, 254, 265, 310, 323, 389, 398, 464, 468, 482, 482, 497, 507, 654, 705, 758, 840, 870, 876]}, "(0, 0, ζ)": {"ζ = 0": [0, 0, 0, 68, 71, 101, 102, 111, 122, 138, 145, 152, 152, 170, 187, 207, 223, 232, 272, 283, 314, 334, 393, 393, 456, 461, 481, 492, 495, 519, 635, 695, 763, 802, 875, 904], "ζ = 1/4*": [24, 27, 62, 66, 78, 88, 109, 118, 122, 138, 142, 147, 159, 174, 181, 205, 218, 239, 269, 284, 309, 323, 393, 396, 457, 462, 482, 491, 497, 520, 634, 697, 764, 802, 875, 904], "ζ = 1/2": [37, 46, 56, 82, 83, 101, 113, 119, 125, 131, 136, 144, 162, 171, 193, 200, 205, 249, 264, 286, 303, 312, 394, 396, 458, 463, 484, 489, 500, 520, 634, 698, 765, 801, 875, 904]}}, "density_of_states": {"bin_width_cm-1": 50, "percent_of_modes": [2, 12, 16, 12, 8, 6, 5, 5, 2, 12, 3, 1, 2, 1, 2, 3, 3, 5, 0]}, "mean_frequency_cm-1": 333, "mean_frequency_by_element_cm-1": {"In": 170, "Se": 257, "O": 437, "F": 258}, "debye_temperature_of_the_mean_frequency_K": 638, "widest_gap_cm-1": 40, "branch_groups": [{"branches": 22, "range_cm-1": [0, 341], "kinetic_energy_percent": {"O": 34, "In": 26, "Se": 21, "F": 19}}, {"branches": 2, "range_cm-1": [379, 406], "kinetic_energy_percent": {"O": 86}}, {"branches": 6, "range_cm-1": [430, 542], "kinetic_energy_percent": {"O": 59, "F": 29}}, {"branches": 2, "range_cm-1": [582, 743], "kinetic_energy_percent": {"O": 84, "Se": 13}}, {"branches": 1, "range_cm-1": [755, 765], "kinetic_energy_percent": {"O": 83, "Se": 16}}, {"branches": 3, "range_cm-1": [797, 908], "kinetic_energy_percent": {"O": 88, "Se": 11}}], "zero_point_energy_meV_per_atom": 61.9, "vibrational_free_energy_meV_per_atom": {"50 K": 62, "100 K": 59, "200 K": 47, "298 K": 26, "600 K": -74, "1000 K": -261}, "vibrational_entropy_J_per_K_mol_atoms": {"50 K": 2.3, "100 K": 7.3, "200 K": 16.5, "298 K": 23.6, "600 K": 38.7, "1000 K": 50.9}, "isochoric_heat_capacity_J_per_K_mol_atoms": {"50 K": 4.6, "100 K": 10.1, "200 K": 16.3, "298 K": 19.5, "600 K": 23.2, "1000 K": 24.2}, "isochoric_specific_heat_at_298_K_J_per_g_K": 0.449, "mean_on_site_force_constant_N_per_m": {"In": 272, "Se": 549, "O": 240, "F": 103}, "rms_displacement_along_one_axis_at_298_K_Å": {"In": 0.085, "Se": 0.093, "O": 0.119, "F": 0.132}, "rms_displacement_along_one_axis_at_0_K_Å": {"In": 0.035, "Se": 0.04, "O": 0.064, "F": 0.07}, "rms_displacement_by_axis_at_298_K_Å": {"In": {"a": 0.078, "b": 0.087, "c": 0.087}, "Se": {"a": 0.101, "b": 0.089, "c": 0.086}, "O": {"a": 0.137, "b": 0.106, "c": 0.11}, "F": {"a": 0.081, "b": 0.154, "c": 0.14}}}, "ground_state": {"method": "r²SCAN", "program": "dft", "energy_above_hull_meV_per_atom": 0, "magnetic_order": "none"}, "notes_on_the_results": {"notes": ["The zone's boundary is listed only where a wave doubles the cell. The softest mode there has 56% of its kinetic energy on In, 22% on Se and 13% on O."]}, "run_times": {"this_property": ["r²SCAN single point, 37 runs (12 atoms, 96 k-points): 14 to 19 s each on 4 vCPUs (AMD EPYC), summing to 10 min.", "r²SCAN single point, 126 runs (24 atoms, 48 k-points): 9 to 19 s each on 16 vCPUs (AMD EPYC), summing to 27 min.", "r²SCAN DFPT permittivity and Born charges with their ground state (12 atoms, 60 k-points, further k-points of its own for the field's response): 15 s on 16 vCPUs (AMD EPYC).", "phonopy, phonon spectrum and thermal properties from given force constants (12 atoms): 5 s on 4 vCPUs (AMD EPYC).", "phonopy, phonon density of states from given force constants (12 atoms): 3 s on 4 vCPUs (AMD EPYC).", "phonopy, phonon dispersion from given force constants (12 atoms): 1 s on 4 vCPUs (AMD EPYC).", "Together these used 7.9 vCPU-hours."]}}